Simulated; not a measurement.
{"formula": "Rb3AcBi2S6", "space_group": "C2/m", "property": "band gap", "method": {"name": "HSE06, without phonons or spin–orbit coupling, but for the values that name the coupling", "program": "dft", "known_error": "In our tests on 56 compounds of Tl, Pb or Bi, HSE06 without spin–orbit coupling missed the measured gap by 0.5 eV on average, and was usually too wide."}, "notes": ["The change that spin–orbit coupling makes to the gap is from HSE06 made self-consistent with it.", "In our tests on 16 gaps under 4 eV, HSE06 with the coupling was 0.2 eV narrower than measured on average, and it can be 1 eV narrower in an ionic crystal.", "Coordinates of k are in the reciprocal axes of the conventional cell."], "structure": {"cell": {"a": 7.329, "b": 12.695, "c": 8.039, "beta": 107.72}, "sites": [["Rb", "2a", 0, 0, 0], ["Rb", "4g", 0, 0.3343, 0], ["Bi", "4h", 0, 0.1667, 0.5], ["Ac", "2d", 0, 0.5, 0.5], ["S", "4i", 0.2223, 0, 0.7043], ["S", "8j", 0.2412, 0.327, 0.7045]], "relaxed_in": "r²SCAN+rVV10", "starting_structure": "a calculated one from the Alexandria database"}, "values": {"band_gap_eV": 3.01, "gap_type": "direct", "valence_top_at": "zone-boundary point k = (0, 0, 0.5)", "conduction_bottom_at": "zone-boundary point k = (0, 0, 0.5)", "least_direct_gap_eV": 3.01, "band_gap_with_spin_orbit_eV": 2.34, "least_direct_gap_with_spin_orbit_eV": 2.34}, "ground_state": {"method": "r²SCAN+rVV10", "program": "dft", "energy_above_hull_meV_per_atom": 0, "band_gap_eV": 2.65, "band_gap_with_spin_orbit_eV": 2.0, "magnetic_order": "none"}, "notes_on_the_results": {"notes": ["The valence bands are as high at a point near k = (0.04, 0, −0.29), to within 0.01 eV."]}, "run_times": {"this_property": ["HSE06 single point with band energies, 2 runs (12 atoms): 17 s (18 k-points, bands at 1 k-point) and 38 s (30 k-points, bands at 6 k-points) on 16 vCPUs (Intel Xeon).", "HSE06+SOC single point with band energies (12 atoms, 18 k-points, bands at 1 k-point): 7.0 min on 32 vCPUs (Intel Xeon).", "Together these used 4.0 vCPU-hours."]}}